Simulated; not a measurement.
{"formula": "Ba3CdPu2O9", "space_group": "P321", "property": "altermagnetism and spin splitting", "method": {"name": "r²SCAN+U (U = 1 eV on Pu)", "program": "dft", "known_error": "Its classing of a given order agreed with a second analysis for all 137 antiferromagnets in our tests, and r²SCAN overstated the largest splitting by 40% in the one metal that we set against photoemission (Yang et al., arXiv:2405.12575)."}, "notes": ["These values belong to the calculated collinear order, which may well not be the real one, and another order would have others.", "In the calculated order, spins are opposed in all of the Pu–Pu pairs at 4.32 Å and in none at 6.12 Å. The real crystal's pattern can be another.", "The remaining notes are on the crystal's structure and ground state.", "The moments on plutonium are the spins alone, without the orbital moment, which opposes the spin and is usually as large or larger. The real moments on plutonium, and their order, may be quite different, or they may vanish.", "An order of f orbitals can distort a crystal far more here than it really does.", "r²SCAN+U can choose the wrong magnetic order, or give one to a crystal that really has none."], "values": {"is_altermagnet": true, "largest_spin_moment_within_a_sphere_μB": 2.74, "wave_type": "g", "mean_splitting_in_the_top_1_eV_of_filled_states_eV": 0.012, "mean_splitting_in_the_bottom_1_eV_of_empty_states_eV": 0.002, "largest_splitting_in_those_filled_states_eV": 0.092, "is_clearly_below_other_sorts_of_order": false, "best_other_order_less_best_altermagnet_meV_per_magnetic_atom": 0.1}, "structure": {"cell": {"a": 6.121, "c": 7.512}, "sites": [["Ba", "1a", 0, 0, 0], ["Ba", "2d", "1/3", "2/3", 0.3521], ["Cd", "1b", 0, 0, 0.5], ["Pu", "2d", "1/3", "2/3", 0.8345], ["O", "3e", 0.4495, 0, 0], ["O", "6g", 0.1315, 0.7832, 0.6761]], "relaxed_in": "r²SCAN+U (U = 1 eV on Pu)", "starting_structure": "a calculated one from the Alexandria database"}, "ground_state": {"method": "r²SCAN+U", "program": "dft", "energy_above_hull_meV_per_atom": 0, "magnetic_order": "antiferromagnetic"}, "notes_on_the_results": {"notes": ["It is an altermagnet, of g-wave type. No translation or inversion takes one spin's atoms to the other's, but a twofold rotation does. So the two spins' bands are split, with a sign that changes across four surfaces through Γ. Of the orders that were searched, the best that isn't an altermagnet lies within 0.5 meV per Pu of it, which is too close to rank. That compares the best order of each sort on the structure and k-points of the search's rougher runs, and so leaves out what each gains by relaxing. An order that alternates from cell to cell is no altermagnet. For each of the 3 distinct ways to double the cell, the one that is most like this order was also run, with no atom moved from this order's own relaxed structure. The lowest of those, which alternates across the (001) planes, lies 1.4 meV per Pu higher. The energy that is given for the best other order counts the lowest of the doubled cells too.", "The splittings leave out spin–orbit coupling, and are between each band and the same band of the other spin at its k-point. A mean splitting is over a mesh of 1,009 k-points that is skewed to keep off the planes where symmetry allows no splitting. The largest splitting found in the top 1 eV of the filled states is 0.092 eV, between −1.05 and −0.96 eV from the valence top, at a point near k = (0.33, 0.33, 0.39). Bands are paired in order of energy, which understates a splitting where they cross. Here k is in the reciprocal axes of the conventional cell.", "Its class and wave type belong to the distorted crystal, and can be others in space group P-3m1, with which the relaxation began.", "The remaining notes are on the crystal's structure and ground state.", "The crystal's relaxation began in space group P-3m1 with 15 atoms in the primitive cell, and didn't keep that symmetry."]}, "run_times": {"this_property": ["r²SCAN+U single point with band energies (15 atoms, 144 k-points, bands at 504 k-points, spin-polarised): 7.5 min on 16 vCPUs (Intel Xeon).", "r²SCAN+U single point, 4 runs (spin-polarised): from 64 s (15 atoms, 144 k-points) to 7.0 min (30 atoms, 72 k-points) on 16 vCPUs (Intel Xeon), summing to 16 min.", "Together these used 6.4 vCPU-hours."]}}